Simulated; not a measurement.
{"title": "On LaF₃(0001), one La atom takes 3 acnac in exchange for the surface's halide", "sort": "ligand exchange", "process": "A model of a step in thermal atomic layer etching. Materials and reagents are varied systematically, so this pair needn't be a known or workable etch.", "surface": "LaF₃(0001). The reacting atom is one of the top La atoms, chosen for its low coordination. It starts with 9 F as neighbours, of which no F is terminal.", "notation": "Each energy is that of its equation's right side less the left, so it's negative where energy is released. What isn't in square brackets is a gas. acnac is 4-iminopent-2-en-2-olate.", "series": [{"series": "On fluorides and fluorinated surfaces, a metal atom takes 3 acnac in exchange for the surface's halide", "what_changes": "the surface", "here": "LaF₃(0001)"}, {"series": "On LaF₃(0001), one La atom takes 3 of an anionic ligand in exchange for the surface's halide", "what_changes": "the ligand", "here": "acnac"}, {"series": "On LaF₃(0001), one La atom takes one acnac after another", "what_changes": "their number", "here": 3}, {"series": "On fluorides and fluorinated surfaces, a metal atom takes as many acnac as its valence", "what_changes": "the surface", "here": "LaF₃(0001)"}], "method": {"slab": "The slab was cut from the crystal, at r²SCAN+rVV10's lattice, as a stoichiometric and nonpolar one whose ending the learned potential PET-MAD chose. Both its sides were relaxed in r²SCAN+rVV10 before its lowest atoms were held. For this record DFT relaxed all but the 24 held atoms of the slab's 108 (La₂₇F₈₁), in a periodic cell of 12.39 by 12.39 Å at 60° (1.33 nm²) that is 30 Å high.", "dft": "Plane-wave PAW DFT in our DFT code, with a cutoff of 570 eV (around which the plane waves fade out), the Γ point alone, Gaussian smearing of 0.02 eV and a dipole correction. Each gas is one molecule in a box, at the same cutoff. Structures were converged on r²SCAN+rVV10's own forces, to 0.03 eV/Å unless a doubt says otherwise, by our optimiser, in which a learned potential only chooses the next point. Each energy is then a single point with a search for lower electronic states, magnetic ones included. The values in HSE06-D3(BJ), rev-vdW-DF2, RPBE and ωB97M-V are such single points on r²SCAN+rVV10's structures, and not those methods' own minima or saddles. RPBE has no dispersion term, so can put a state that dispersion binds, as it does a large adsorbed molecule, far too high.", "search": "Each changed surface was searched with the potential PET-MAD-S 1.6, learned from r²SCAN without spin, with D3(BJ) added, in 480 to 720 relaxations from random starts, short hot dynamics, ligands placed anew and hops of anions. Only forms in which every ligand is whole and bonded to the reacting atom, and no other metal atom has moved by over 1.6 Å, were counted. Those counts include a deeper search, from new starts and with more moves of anions, for the surface with 2 acnac on its La atom and 2 F fewer, the surface with 3 acnac on its La atom and 3 F fewer and the surface without its La atom and 3 F. The vacancy was also searched without the limit on moves, which gained 0.1 eV at most. More starts were then made from these states' forms and their relatives' (with other ligands, or more or fewer, on this slab or a like one), and most were first relaxed and ranked with a second learned potential. Such a start led DFT to the given form of [the surface with 2 acnac on its La atom and 2 F fewer] and [the surface with 3 acnac on its La atom and 3 F fewer]. This record's counts and times leave out that ranking, and the starts that weren't kept. Molecules' shapes and spins were searched with the learned potential OrbMol-v2. DFT relaxed the lowest one or few of each, and its own lowest is given. A lower form may exist.", "crystal": "The bulk crystal is LaF₃ in the space group P-3c1, relaxed in r²SCAN+rVV10, with a 4×4×3 mesh of k-points."}, "known_errors": ["This sort missed our check against the temperatures at which chlorosilanes and TiCl₄ begin to etch fluoride powders, which tests only an order. Over 17 cases, the energy of an atom's whole removal from one flat face in r²SCAN+rVV10 put 28 of 38 like pairs (74%) in the measured order, where the mark was 75% and chance gives 50%. Those cases rest on seven slabs, and no other ligand or sort of surface was tested.", "A search with twice the effort and another seed led DFT to a form of one of the changed surfaces over 0.1 eV lower in 11 of 46 repeated cases (by up to 1.33 eV). Those repeats were made without any deeper search. On halides, slabs with 1.5 to 2.1 times the atoms changed 12 cases' energies by 0.076 eV on average (2.1% of their mean size), and by at most 0.22. VASP, on the same structures and where it found the same total moments, changed 26 cases' energies by 0.035 eV on average (1.3% of their mean size), and by at most 0.18. A finer k-mesh changed 24 cases' energies by 0.007 eV on average (0.2% of their mean size), and by at most 0.08.", "With two or more ligands on the atom, one search alone can miss a far lower form. ", "Molecules and crystals passed our check of the changes between like cases, against measured or tabulated enthalpies, which include the vibrations that these energies lack. r²SCAN+rVV10's mean errors, with their shares of the enthalpies' mean size, were 0.17 eV (5%) for 19 sublimations of halides, 0.10 eV (9%) for 13 gaseous dimers and adducts, 0.31 eV (33%) for 9 gas reactions that each exchange two to four F for Cl (half of it from InF₃ alone) and 0.33 eV (35%) for 4 reactions that form gaseous acetylacetonates. In the first two groups its values mostly lie above the enthalpies. On r²SCAN+rVV10's structures the four shares were 4, 8, 50 and 52% in HSE06-D3(BJ); 11, 10, 39 and 46% in rev-vdW-DF2; 43, 42, 41 and 53% in RPBE; 4, 5, 35 and 24% in ωB97M-V.", "Energies are electronic ones, extrapolated to no smearing, with no zero-point, thermal or entropy terms and no spin–orbit coupling. They hold for this slab and coverage, and the slab's size wasn't varied for this case.", "These are differences between minima. No barrier was calculated, nor any decomposition of the ligands, and each gas is the one written molecule, though some would condense or form larger ones."], "doubts": ["Some of these results are doubtful; see the notes after them."], "values": [{"quantity": "energy to take up the last ligand from its acid", "definition": "[the surface with 2 acnac on its La atom and 2 F fewer] + Hacnac → [the surface with 3 acnac on its La atom and 3 F fewer] + HF", "eV": {"r²SCAN+rVV10": 1.47, "HSE06-D3(BJ)": 1.32, "rev-vdW-DF2": 1.48, "RPBE": 2.54, "ωB97M-V": 1.38}, "agreement": "The 4 methods with dispersion agree on the sign, and span 0.16 eV, or 11% of r²SCAN+rVV10's value. RPBE, without dispersion, has the same sign as r²SCAN+rVV10."}, {"quantity": "energy for the atom to leave with its ligands", "definition": "[the surface with 3 acnac on its La atom and 3 F fewer] → [the surface without its La atom and 3 F] + La(acnac)₃", "eV": {"r²SCAN+rVV10": 4.78, "HSE06-D3(BJ)": 4.67, "rev-vdW-DF2": 3.82, "RPBE": -0.78, "ωB97M-V": 5.09}, "agreement": "The 4 methods with dispersion agree on the sign, and span 1.27 eV, or 27% of r²SCAN+rVV10's value. RPBE, without dispersion, has the opposite sign to r²SCAN+rVV10."}, {"quantity": "energy for the atom to leave as its plain halide", "definition": "[the starting surface] → [the surface without its La atom and 3 F] + LaF₃", "eV": {"r²SCAN+rVV10": 6.3, "HSE06-D3(BJ)": 5.88, "rev-vdW-DF2": 5.32, "RPBE": 3.04, "ωB97M-V": 6.5}, "agreement": "The 4 methods with dispersion agree on the sign, and span 1.18 eV, or 19% of r²SCAN+rVV10's value. RPBE, without dispersion, has the same sign as r²SCAN+rVV10."}, {"quantity": "energy of the whole removal from this site", "definition": "[the starting surface] + 3 Hacnac → [the surface without its La atom and 3 F] + La(acnac)₃ + 3 HF", "eV": {"r²SCAN+rVV10": 6.81, "HSE06-D3(BJ)": 6.19, "rev-vdW-DF2": 5.99, "RPBE": 4.24, "ωB97M-V": 6.73}, "agreement": "The 4 methods with dispersion agree on the sign, and span 0.82 eV, or 12% of r²SCAN+rVV10's value. RPBE, without dispersion, has the same sign as r²SCAN+rVV10."}, {"quantity": "energy of the whole removal from the bulk crystal", "definition": "[one La atom's share of the bulk crystal] + 3 Hacnac → La(acnac)₃ + 3 HF", "eV": {"r²SCAN+rVV10": 5.08, "HSE06-D3(BJ)": 4.72, "rev-vdW-DF2": 4.6, "RPBE": 3.58, "ωB97M-V": 4.96}, "agreement": "The 4 methods with dispersion agree on the sign, and span 0.48 eV, or 9% of r²SCAN+rVV10's value. RPBE, without dispersion, has the same sign as r²SCAN+rVV10."}], "notes": ["In the search for the surface with 2 acnac on its La atom and 2 F fewer, the learned potential met a form 0.11 eV below the given one, in which a ligand was no longer bonded to the reacting atom, and which DFT didn't calculate. That form was passed over, so the state may be metastable.", "With 2 acnac, a ligand is mainly bonded to a neighbouring La atom.", "In the search for the surface with 3 acnac on its La atom and 3 F fewer, the learned potential met a form 1.36 eV below the given one, in which a ligand was no longer bonded to the reacting atom, and which DFT didn't calculate (DFT met a form 0.20 eV lower in which a ligand was no longer bonded to the reacting atom). That form was passed over, so the state may be metastable.", "With 3 acnac, a ligand is mainly bonded to a neighbouring La atom."], "states": {"about": "All of these are r²SCAN+rVV10's, unless a key names another method. An atom's number is its place in the cell, and a bonded neighbour is any atom within about 1.3 times the sum of the covalent radii. A slab's gap and edges are those of the whole thin slab at its k-points, surface states and underside included, so they aren't the material's own. Where a molecule has no bound empty level, its LUMO is a state of its box. The dipole is the whole cell's, and is positive where its positive end is on top. Numbers differ from state to state. Positions are those of the reacting atom, its ligands and their bonded neighbours, or of the atoms around a vacancy, with the vacuum along +z.", "each": [{"state": "the starting surface", "formula": "La₂₇F₈₁", "bonded_neighbours_Å": {"La27": "9 F at 2.37 to 2.97"}, "bonds_that_tie_it_to_the_surface_Å": {"La27": [2.37, 2.41, 2.42, 2.43, 2.48, 2.49, 2.51, 2.59, 2.97]}, "bader_charges_e": {"La27": 2.39}, "gap_eV": {"r²SCAN+rVV10": 6.93, "HSE06-D3(BJ)": 9.03}, "band_edges_from_the_vacuum_eV": {"r²SCAN+rVV10": {"highest_filled": -8.97, "lowest_empty": -2.04}, "HSE06-D3(BJ)": {"highest_filled": -10.04, "lowest_empty": -1.01}}, "dipole_e_Å": 0.01, "positions_Å": "La27 4.07 2.27 14.47; F65 6.55 1.16 13.26; F75 4.26 2.13 12.07; F83 3.93 4.47 13.26; F84 1.91 1.52 13.26; F85 4.13 0.00 13.67; F86 2.06 3.58 15.10; F87 6.19 3.58 14.66; F98 5.65 0.96 15.67; F99 2.54 0.83 15.67"}, {"state": "the surface with 2 acnac on its La atom and 2 F fewer", "formula": "La₂₇C₁₀H₁₆N₂O₂F₇₉", "other_starts_relaxed_by_dft_lie_higher_by_eV": [0.22], "bonded_neighbours_Å": {"La27": "F85 2.38, F87 2.40, F83 2.44, F75 2.48, F86 2.48, F84 2.64, F65 2.78, N113 2.53, O107 2.61"}, "bonds_that_tie_it_to_the_surface_Å": {"La27": [2.38, 2.4, 2.44, 2.48, 2.48, 2.64, 2.78]}, "ligands'_bonds_to_metal_atoms_Å": ["acnac: O107–La19 2.64, O107–La27 2.61, N113–La27 2.53", "acnac: O122–La5 2.56, O122–La22 2.63, O122–La27 3.21, N128–La22 2.55"], "rise_from_its_starting_place_Å": 0.04, "bader_charges_e": {"La27": 2.35, "O107": -1.28, "N113": -1.31, "O122": -1.28, "N128": -1.29, "sum over the ligands": -1.42}, "gap_eV": {"r²SCAN+rVV10": 3.54, "HSE06-D3(BJ)": 4.41}, "dipole_e_Å": 0.76}, {"state": "the surface with 3 acnac on its La atom and 3 F fewer", "formula": "La₂₇C₁₅H₂₄N₃O₃F₇₈", "other_starts_relaxed_by_dft_lie_higher_by_eV": [0.1, 0.1, 0.1, 0.1], "bonded_neighbours_Å": {"La27": "F83 2.43, F85 2.45, F75 2.45, F86 2.47, F96 2.47, F84 2.53, F65 2.88, O106 2.63, O136 2.93, N127 2.96"}, "bonds_that_tie_it_to_the_surface_Å": {"La27": [2.43, 2.45, 2.45, 2.47, 2.47, 2.53, 2.88]}, "ligands'_bonds_to_metal_atoms_Å": ["acnac: O106–La14 2.65, O106–La27 2.63, N112–La14 2.50", "acnac: O121–La7 2.34, N127–La19 2.63, N127–La27 2.96", "acnac: O136–La5 2.59, O136–La15 2.66, O136–La27 2.93, C138–La15 3.06, N142–La5 2.55"], "rise_from_its_starting_place_Å": 0.14, "bader_charges_e": {"La27": 2.37, "O106": -1.28, "N112": -1.32, "O121": -1.26, "N127": -1.3, "O136": -1.28, "N142": -1.28, "sum over the ligands": -2.14}, "gap_eV": {"r²SCAN+rVV10": 3.22, "HSE06-D3(BJ)": 4.06}, "band_edges_from_the_vacuum_eV": {"r²SCAN+rVV10": {"highest_filled": -4.82, "lowest_empty": -1.6}, "HSE06-D3(BJ)": {"highest_filled": -5.23, "lowest_empty": -1.17}}, "dipole_e_Å": 0.86, "positions_Å": "La5 1.93 5.83 14.54; La7 6.35 -1.28 14.50; La14 2.23 -1.07 14.63; La15 -0.17 2.46 14.43; La19 8.38 2.39 14.43; La27 4.28 2.38 14.61; F65 6.53 1.01 13.45; F75 4.28 2.09 12.18; F83 3.57 4.36 13.41; F84 2.07 1.49 13.77; F85 4.30 -0.01 14.08; F86 6.27 3.58 13.80; F96 4.91 4.47 15.77; O106 3.17 0.73 16.34; C107 3.27 0.72 17.63; C108 4.17 1.74 18.27; C109 2.63 -0.15 18.49; C110 1.66 -1.13 18.15; C111 0.98 -1.83 19.31; N112 1.31 -1.41 16.93; H113 5.17 1.30 18.40; H114 4.27 2.64 17.67; H115 3.80 2.03 19.25; H116 2.83 -0.02 19.54; H117 0.38 -1.11 19.88; H118 0.34 -2.63 18.96; H119 1.73 -2.24 19.99; H120 0.56 -2.10 16.89; O121 6.25 -0.50 16.71; C122 7.06 -0.36 17.68; C123 7.38 -1.61 18.46; C124 7.60 0.86 18.08; C125 7.29 2.12 17.54; C126 7.68 3.32 18.37; N127 6.65 2.35 16.40; H128 7.84 -2.34 17.79; H129 8.04 -1.42 19.31; H130 6.45 -2.05 18.82; H131 8.22 0.85 18.96; H132 8.37 3.06 19.17; H133 8.12 4.09 17.74; H134 6.77 3.73 18.83; H135 6.48 3.35 16.36; O136 1.86 3.55 15.76; C137 1.54 3.43 17.04; C138 0.58 2.33 17.39; C139 1.99 4.23 18.06; C140 2.83 5.38 17.96; C141 3.55 5.79 19.22; N142 2.96 6.05 16.87; H143 0.62 2.09 18.45; H144 0.79 1.40 16.85; H145 -0.45 2.65 17.19; H146 1.72 3.91 19.06; H147 4.26 5.00 19.51; H148 2.85 5.90 20.04; H149 4.10 6.72 19.08; H150 3.63 6.81 16.94"}, {"state": "Hacnac", "formula": "C₅H₉NO", "bonded_neighbours_Å": {"H1": "N8 1.02"}, "bader_charges_e": {"H1": 0.51, "O2": -1.21, "N8": -1.28}}, {"state": "HF", "formula": "HF", "bonded_neighbours_Å": {"H1": "F2 0.92"}, "bader_charges_e": {"H1": 0.72, "F2": -0.72}}, {"state": "the surface without its La atom and 3 F", "formula": "La₂₆F₇₈", "other_starts_relaxed_by_dft_lie_higher_by_eV": [0.05, 0.15], "bonded_neighbours_Å": {"F82": "La15 2.37, La26 2.47, La14 2.67", "F73": "La25 2.37, La26 2.58, La24 2.66", "F81": "La5 2.45, La24 2.46, La22 2.61", "F94": "La7 2.43, La19 2.55, La25 2.61", "F84": "La19 2.33, La22 2.37", "F83": "La7 2.31, La14 2.42", "F95": "La14 2.32, La15 2.37", "La15": "8 F at 2.37 to 2.96"}, "gap_eV": {"r²SCAN+rVV10": 6.39, "HSE06-D3(BJ)": 8.53}, "dipole_e_Å": 0.2, "positions_Å": "La15 0.14 2.26 14.46; F73 4.30 2.24 11.92; F81 4.04 4.77 13.41; F82 2.01 1.29 13.35; F83 4.10 -0.75 15.29; F84 -5.83 3.83 15.07; F94 6.53 1.07 13.49; F95 1.17 0.60 15.81"}, {"state": "La(acnac)₃", "formula": "LaC₁₅H₂₄N₃O₃", "bonded_neighbours_Å": {"La1": "O32 2.35, O17 2.35, O2 2.35, N23 2.57, N8 2.57, N38 2.57"}, "bader_charges_e": {"La1": 2.23, "O2": -1.28, "N8": -1.27, "O17": -1.28, "N23": -1.27, "O32": -1.28, "N38": -1.28}, "homo_lumo_gap_eV": {"r²SCAN+rVV10": 3.54, "HSE06-D3(BJ)": 4.35}, "positions_Å": "La1 11.48 11.12 10.72; O2 12.83 10.41 12.51; C3 13.79 9.60 12.80; C4 14.35 9.73 14.19; C5 14.30 8.65 11.93; C6 13.85 8.41 10.60; C7 14.49 7.25 9.90; N8 12.92 9.12 10.00; H9 14.73 10.74 14.33; H10 15.14 9.01 14.38; H11 13.55 9.59 14.91; H12 15.09 8.02 12.29; H13 14.21 6.31 10.38; H14 14.19 7.20 8.85; H15 15.58 7.32 9.95; H16 12.74 8.75 9.07; O17 9.32 10.29 11.13; C18 8.34 9.70 10.55; C19 7.21 9.27 11.45; C20 8.26 9.47 9.18; C21 9.23 9.85 8.22; C22 8.86 9.57 6.78; N23 10.38 10.41 8.51; H24 7.60 8.58 12.20; H25 6.83 10.14 11.98; H26 6.40 8.79 10.90; H27 7.37 8.98 8.81; H28 7.98 10.15 6.50; H29 9.68 9.82 6.11; H30 8.61 8.51 6.65; H31 10.89 10.63 7.66; O32 11.35 13.46 10.83; C33 11.74 14.52 10.22; C34 11.16 15.81 10.73; C35 12.63 14.54 9.16; C36 13.27 13.40 8.60; C37 14.28 13.70 7.52; N38 13.04 12.17 8.97; H39 11.53 16.68 10.19; H40 10.07 15.78 10.66; H41 11.40 15.92 11.79; H42 12.89 15.50 8.75; H43 13.82 14.28 6.72; H44 15.10 14.29 7.92; H45 14.69 12.78 7.09; H46 13.63 11.52 8.45"}, {"state": "LaF₃", "formula": "LaF₃", "bonded_neighbours_Å": {"La1": "F2 2.10, F3 2.10, F4 2.10"}, "bader_charges_e": {"La1": 2.24, "F4": -0.75}}]}, "notes_on_the_results": {"doubts": ["In the surface with 3 acnac on its La atom and 3 F fewer the ligands come within 2.7 Å of their periodic images, so its energy is that of a crowded layer."]}, "run_times": ["r²SCAN+rVV10 relaxation in our DFT code, with the learned potential PET-MAD choosing the steps, 18 runs (104 to 150 atoms): 36 to 533 s each on 16 vCPUs (AMD EPYC, AMD EPYC 9755, Intel Xeon).", "r²SCAN+rVV10 single point in our DFT code, with a search for lower electronic states, 18 runs (104 to 150 atoms): 54 to 566 s each on 16 vCPUs (AMD EPYC, AMD EPYC 9755, Intel Xeon).", "search for low forms with the learned potential PET-MAD and D3(BJ), 9 runs (104 to 150 atoms): 1,548 to 5,207 s each on 16 vCPUs (AMD EPYC, Intel Xeon).", "search for low forms with the learned potential PET-MAD and D3(BJ) (108 atoms): 1,878 s on 32 vCPUs (AMD EPYC).", "rev-vdW-DF2 single point in our DFT code, with a search for lower electronic states, 5 runs (104 to 150 atoms): 42 to 162 s each on 16 vCPUs (AMD EPYC, AMD EPYC 9755).", "RPBE single point in our DFT code, with a search for lower electronic states, 5 runs (104 to 150 atoms): 34 to 127 s each on 16 vCPUs (AMD EPYC, AMD EPYC 9755, Intel Xeon 6975P-C).", "HSE06-D3(BJ) single point in our DFT code, with a search for lower electronic states, 4 runs (104 to 150 atoms): 15 to 33 s each on one H100.", "ωB97M-V single point in our DFT code, with a search for lower electronic states, 3 runs (104 to 108 atoms): 33 to 36 s each on one H200.", "ωB97M-V single point in our DFT code, with a search for lower electronic states, 2 runs (136 to 150 atoms): 47 to 48 s each on one H100.", "search for a molecule's low forms with the learned potential OrbMol-v2, 4 runs (2 to 46 atoms): 16 to 226 s each on 8 vCPUs (AMD EPYC, Intel Xeon).", "r²SCAN+rVV10 relaxation of a molecule in our DFT code, with the learned potential OrbMol-v2 choosing the steps, 4 runs (2 to 46 atoms): 12 to 113 s each on 16 vCPUs (AMD EPYC, Intel Xeon).", "r²SCAN+rVV10 single point of a molecule in our DFT code, with a search for lower electronic states, 3 runs (2 to 16 atoms): 30 to 53 s each on 8 vCPUs (AMD EPYC).", "rev-vdW-DF2 single point of a molecule in our DFT code, with a search for lower electronic states, 3 runs (2 to 16 atoms): 18 to 33 s each on 8 vCPUs (AMD EPYC).", "RPBE single point of a molecule in our DFT code, with a search for lower electronic states, 3 runs (2 to 16 atoms): 9 to 18 s each on 8 vCPUs (AMD EPYC).", "HSE06-D3(BJ) single point of a molecule in our DFT code, with a search for lower electronic states (16 atoms): 19 s on one H200.", "ωB97M-V single point of a molecule in our DFT code, with a search for lower electronic states (16 atoms): 20 s on one H200.", "HSE06-D3(BJ) single point of a molecule in our DFT code, with a search for lower electronic states, 2 runs (2 to 4 atoms): 19 to 27 s each on 8 vCPUs (AMD EPYC).", "ωB97M-V single point of a molecule in our DFT code, with a search for lower electronic states, 2 runs (2 to 4 atoms): 66 to 84 s each on 8 vCPUs (AMD EPYC).", "r²SCAN+rVV10 single point of a molecule in our DFT code, with a search for lower electronic states (46 atoms): 133 s on 16 vCPUs (AMD EPYC).", "rev-vdW-DF2 single point of a molecule in our DFT code, with a search for lower electronic states (46 atoms): 100 s on 16 vCPUs (AMD EPYC 9755).", "RPBE single point of a molecule in our DFT code, with a search for lower electronic states (46 atoms): 100 s on 16 vCPUs (Intel Xeon).", "HSE06-D3(BJ) single point of a molecule in our DFT code, with a search for lower electronic states (46 atoms): 16 s on one H100.", "ωB97M-V single point of a molecule in our DFT code, with a search for lower electronic states (46 atoms): 53 s on one H100.", "HSE06-D3(BJ) single point in our DFT code, with a search for lower electronic states (104 atoms): 16 s on one H200.", "r²SCAN+rVV10 single point of the bulk crystal in our DFT code, with a search for lower electronic states (24 atoms): 11 s on 16 vCPUs (AMD EPYC).", "rev-vdW-DF2 single point of the bulk crystal in our DFT code, with a search for lower electronic states (24 atoms): 9 s on 16 vCPUs (AMD EPYC).", "RPBE single point of the bulk crystal in our DFT code, with a search for lower electronic states (24 atoms): 9 s on 16 vCPUs (AMD EPYC).", "HSE06-D3(BJ) single point of the bulk crystal in our DFT code, with a search for lower electronic states (24 atoms): 364 s on 16 vCPUs (AMD EPYC).", "ωB97M-V single point of the bulk crystal in our DFT code, with a search for lower electronic states (24 atoms): 36 s on one H200."]}